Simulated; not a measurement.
{"formula": "MgMnGeO4", "space_group": "Imma", "property": "refractive index and optical absorption", "method": {"name": "r²SCAN+U by independent particles, moved to HSE06's gap, without excitons, local fields, phonons or spin–orbit coupling", "program": "dft", "known_error": "We have no test on magnets, and in our tests on 54 other crystals with direct gaps over 1.2 eV, it missed the refractive index measured below the gap by 3% on average."}, "notes": ["The onsets share the error of HSE06's gap. In our tests on eight chalcogenides of divalent manganese, HSE06 missed the measured gap by 0.3 eV on average, and was about 1 eV too narrow in the one oxide.", "The remaining notes are on the crystal's structure and ground state.", "In our tests on oxides of divalent Mn or Ni, the gap in r²SCAN with a U was mostly too narrow, by up to 1.8 eV.", "r²SCAN+U can choose the wrong magnetic order, or give one to a crystal that really has none."], "caution": "Some of these results are doubtful; see the notes after them.", "values": {"refractive_index_at_long_wavelengths": 1.85, "electronic_permittivity": 3.43, "refractive_index_at_589_nm": 1.89, "refractive_index_at_589_nm_by_polarisation": {"along a": 1.88, "along b": 1.91, "along c": 1.89}, "birefringence_at_long_wavelengths": 0.022, "birefringence_at_589_nm": 0.026, "abbe_number": null, "onset_of_direct_absorption_at_1_per_μm_eV": 3.62, "onset_above_band_gap_eV": 1.86, "onset_of_direct_absorption_at_10_per_μm_eV": 5.31, "direct_absorption_at_589_nm_per_μm": 0.15, "efficiency_of_an_ideal_solar_cell_0.5_μm_thick_by_direct_absorption_percent": 5.4}, "structure": {"cell": {"a": 5.942, "b": 5.936, "c": 8.698}, "sites": [["Mg", "4e", 0, 0.25, 0.642], ["Mn", "4c", 0.25, 0.25, 0.25], ["Ge", "4a", 0, 0, 0], ["O", "8h", 0, 0.0019, 0.2122], ["O", "8i", 0.2214, 0.25, -0.0016]], "relaxed_in": "r²SCAN+U (U = 1.7 eV on Mn)", "starting_structure": "a guess, made by putting other elements into a known structure and scaling its cell"}, "ground_state": {"method": "r²SCAN+U", "program": "dft", "energy_above_hull_meV_per_atom": 95, "magnetic_order": "antiferromagnetic"}, "notes_on_the_results": {"notes": ["Every transition is moved up by 0.97 eV, which makes the least direct gap 1.76 eV, as in HSE06. That is also its band gap.", "The transition across r²SCAN+U's least direct gap is forbidden or nearly so: its Kane energy 2|p|²/m is under 0.01 eV. The first transition at that point whose mean Kane energy is 1 eV or more lies 3.02 eV higher.", "Direct absorption that is under 1 per μm, but can still matter in a thick piece, begins at the least direct gap of 1.76 eV.", "Some polarisation reaches 1 per μm at 3.37 eV, and at 3.82 eV all of them do, a spread of 0.45 eV. By axis, it is first reached at 3.78 eV along a, 3.37 eV along b and 3.82 eV along c. In between, the strongest absorption falls back to 1.4 per μm, at 3.81 eV.", "Light of 589 nm lies above the direct gap, so the index there is the real part of a complex one, which we haven't tested and which can change fast with the wavelength. The mean index rises by 0.0207 from 656 to 486 nm, for an Abbe number of 43.2, which doesn't count, since the crystal absorbs at or near those wavelengths.", "Sunlight (AM1.5G) offers 20.8 mA/cm² above the band gap of 1.76 eV, of which a film 500 nm thick on a mirror, with no reflection at its front, absorbs 4.1. With only the radiative loss of a perfect absorber with that gap, a film's efficiency would be 5.4%. That is as uncertain as the absorption near the edge.", "The shift exceeds the gap that it corrects, so the strength of the absorption near the edge is uncertain. Where that absorption is strong, the index is uncertain too, even at long wavelengths. In a magnet one shift for all transitions is crude, and those within an ion's own shell, which colour many such crystals, are missing.", "The remaining notes are on the crystal's structure and ground state.", "Another structure of this formula, one from the Materials Project in space group Pnma, lies 91 meV per atom below the crystal."]}, "run_times": {"this_property": ["HSE06 single point with band energies (28 atoms, 24 k-points, bands at 3 k-points, spin-polarised): 53 s on 16 vCPUs (AMD EPYC).", "r²SCAN+U single point with independent-particle optics (28 atoms, 150 k-points, 75-point k-mesh for the optics, 218 bands, k·p interpolation between the k-points, spin-polarised): 72 s on 16 vCPUs (AMD EPYC).", "r²SCAN+U single point with independent-particle optics (28 atoms, 150 k-points, 1 k-point for the optics, 55 empty bands, spin-polarised): 47 s on 16 vCPUs (AMD EPYC).", "Together these used 46 vCPU-minutes."]}}